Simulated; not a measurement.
{"formula": "Rb2AsOF5", "space_group": "I4mm", "property": "spin–orbit splittings at the band edges", "method": {"name": "r²SCAN with spin–orbit coupling", "program": "dft", "known_error": "In our tests on 11 semiconductors with no atom heavier than tellurium, r²SCAN's split-off energies were typically 5% under the measured ones (in Carrier and Wei, arXiv:cond-mat/0403409), while its gaps are usually too narrow, and its spin splittings have had only one test against measurement (Sakano et al., arXiv:1205.3005)."}, "notes": ["The bands, and so the gap, were made self-consistent with spin–orbit coupling, with no atom moved.", "The remaining notes are on the crystal's structure and ground state.", "The gap of a halide in r²SCAN is typically 25 to 35% too narrow, by our tests."], "values": {"r²SCAN_gap_without_the_coupling_eV": 4.24, "r²SCAN_gap_with_the_coupling_eV": 4.23, "valence_top_at": "Γ", "conduction_bottom_at": "Γ", "valence_spin_splitting_meV": 0, "valence_spin_splitting_coefficient_α_eV_Å": "under 0.05", "conduction_spin_splitting_meV": 0, "conduction_spin_splitting_coefficient_α_eV_Å": "under 0.05"}, "structure": {"cell": {"a": 5.905, "c": 8.992}, "sites": [["Rb", "4b", 0, 0.5, 0], ["As", "2a", 0, 0, 0.2373], ["O", "2a", 0, 0, 0.0531], ["F", "2a", 0, 0, 0.44], ["F", "8c", 0.2145, 0.2145, 0.2609]], "relaxed_in": "r²SCAN", "starting_structure": "a calculated one from the Alexandria database"}, "ground_state": {"method": "r²SCAN", "program": "dft", "energy_above_hull_meV_per_atom": 0, "magnetic_order": "none"}, "notes_on_the_results": {"notes": ["Without the coupling, neither edge is a threefold level that lies clear of the other bands, so no split-off energy is given.", "Spins at the valence edge: the band's two branches lie within 1 meV of each other. Near Γ they have no splitting that is linear in k, or one with a coefficient under 0.05 eV Å. The fit gives about 0.006, which is too small to be resolved here.", "Spins at the conduction edge: the band's two branches lie within 1 meV of each other. Near Γ they have no splitting that is linear in k, or one with a coefficient under 0.05 eV Å. The fit gives about 0.007, which is too small to be resolved here."]}, "run_times": {"this_property": ["r²SCAN+SOC single point with band energies (9 atoms, 75 k-points, with a search for the band edges over many further k-points): 24 s on 16 vCPUs (Intel Xeon)."]}}